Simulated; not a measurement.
{"formula": "Ta4Nb5Rh", "space_group": "P4/mmm", "property": "plasma frequency and Fermi velocity", "method": {"name": "r²SCAN", "program": "The DFT code and BoltzTraP2 26.3.1", "known_error": "In our tests on 28 metals, its plasma frequencies missed the measured ones by 13% in the median and were mostly too high, most of all in the magnets Fe and FeSn, at 1.7 and 2.6 times the measured."}, "notes": ["BoltzTraP2 interpolated the bands from 1890 irreducible k-points. The sums over the Fermi surface are at 300 K, without spin–orbit coupling. The plasma frequency is Drude's, unscreened. All electrons are taken to have one mean free path λ, which isn't calculated. Correlations that make electrons heavier are left out."], "structure": {"cell": {"a": 3.279, "c": 16.343}, "sites": [["Ta", "2g", 0, 0, 0.1013], ["Ta", "2g", 0, 0, 0.3044], ["Nb", "1c", 0.5, 0.5, 0], ["Nb", "2h", 0.5, 0.5, 0.2053], ["Nb", "2h", 0.5, 0.5, 0.4048], ["Rh", "1b", 0, 0, 0.5]], "relaxed_in": "r²SCAN", "starting_structure": "a calculated one from the Alexandria database"}, "values": {"plasma_frequency_eV": 5.88, "rms_fermi_velocity_1e5_m_per_s": 4.5, "resistivity_times_mean_free_path_1e-16_ohm_m2": 7.13, "lowest_plasma_frequency_eV": 4.3, "highest_plasma_frequency_eV": 6.53, "resistivity_times_mean_free_path_along_best_axis_1e-16_ohm_m2": 5.78, "resistivity_times_mean_free_path_along_worst_axis_1e-16_ohm_m2": 13.4}, "ground_state": {"method": "r²SCAN", "program": "dft", "energy_above_hull_meV_per_atom": 68, "magnetic_order": "none"}, "notes_on_the_results": {"notes": ["The plasma frequency is 6.53 eV in the ab plane and 4.30 along c, with a root mean square of 5.88. On their own k-mesh, these sums have 1.15 states per eV and atom at the Fermi level.", "The resistivity times λ is 5.78 × 10⁻¹⁶ Ω m² in the ab plane and 13.4 along c, with a harmonic mean of 7.13."]}, "run_times": {"this_property": ["r²SCAN single point with band energies (10 atoms, 288 k-points, bands at 56 k-points): 17 s on 4 vCPUs (AMD EPYC).", "r²SCAN single point with band energies, 9 runs (10 atoms, 288 k-points): from 9 s (bands at 128 k-points) to 24 s (bands at 945 k-points) on 16 vCPUs (AMD EPYC), summing to 2.8 min.", "BoltzTraP2, band interpolation and Boltzmann transport, 5 runs (10 atoms, 12 bands): from 6 s (56 irreducible k-points) to 41 s (1,890 irreducible k-points) on 4 vCPUs (AMD EPYC), summing to 75 s.", "Together these used 51 vCPU-minutes."]}}